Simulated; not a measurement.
{"formula": "VNi4Pt", "space_group": "F-43m", "property": "orbital make-up of the electronic states", "method": {"name": "r²SCAN, with Löwdin's projections of the states", "program": "our DFT code", "known_error": "In our tests on 61 crystals, our DFT code and VASP agreed within 0.05 eV on a centre and 1 point on a share nine times in ten, but another choice of orbitals often changes a share by 10 to 60% of itself, and typically moves a centre by 0.1 eV, or by 0.3 for an early metal's d and 0.7 for a metal's p."}, "notes": ["Our DFT code projects the states on free atoms' orbitals, made orthogonal by Löwdin's method, and our own script averages over energy, so counts and shares are approximate.", "A shell's centre is the mean energy of the middle 80% of its filled states, over all its element's atoms, and its marks are the means around their 10% and 90% points. Its count includes its share of the bonds, so a formally empty shell has one too.", "Energies are from the Fermi level, and states are counted down to −12 eV, or −17 for V 3d. A shell may have gaps between its marks, so its centre is a mean and needn't be a level. Weight in a distant band can pull a mark far out, and the centre too.", "Densities of states are of both spins, and are converged to about 5%, except beside narrow peaks and in dips. Those at the Fermi level are averaged over about 0.1 eV, so beside a steep edge they take in its tail.", "The rest of the states lies in shells that aren't named, such as most elements' outer s, or in no orbital, as between the atoms. Most metals' empty p shells aren't projected on, so their neighbours' counts and shares take in part of that weight.", "These states are calculated without spin–orbit coupling, which would split Pt 5d."], "caution": "The crystal's structure or ground state is in some doubt; see the notes after the results.", "structure": {"cell": {"a": 6.535}, "sites": [["V", "4a", 0, 0, 0], ["Ni", "16e", 0.6251, 0.6251, 0.6251], ["Pt", "4c", 0.25, 0.25, 0.25]], "relaxed_in": "r²SCAN", "starting_structure": "a calculated one from the Alexandria database"}, "values": {"filled_shells": {"V 3d": {"electrons_per_atom": 3.9, "centre_eV": -2.22, "lower_mark_eV": -5.0, "upper_mark_eV": -0.4}, "Ni 3d": {"electrons_per_atom": 8.8, "centre_eV": -2.24, "lower_mark_eV": -4.4, "upper_mark_eV": -0.6}, "Pt 5d": {"electrons_per_atom": 9.0, "centre_eV": -3.74, "lower_mark_eV": -5.5, "upper_mark_eV": -0.9}}, "states_at_the_fermi_level_per_eV_per_atom": 0.57, "mean_states_per_eV_per_atom_in_ranges_from_the_fermi_level": {"−1.5 to 0 eV": 1.82, "−0.3 to 0 eV": 0.85, "0 to 0.3 eV": 0.66, "0 to 1.5 eV": 1.02}, "shares_at_the_fermi_level_percent": {"Ni 3d": 63, "V 3d": 23, "Pt 5d": 7, "the rest": 7}, "states_at_the_fermi_level_per_eV_per_atom_of_its_element": {"V 3d": 0.79, "Ni 3d": 0.54, "Pt 5d": 0.24}}, "ground_state": {"method": "r²SCAN", "program": "our DFT code", "energy_above_hull_meV_per_atom": 83, "magnetic_order": "ferrimagnetic"}, "notes_on_the_results": {"notes": ["Within 1.5 eV of the Fermi level the density of states, per eV and atom and averaged over about 0.1 eV, is highest (2.62) at −0.75 eV. It stays above half of that from −1.93 to −0.28 eV, which reaches beyond those 1.5 eV. Within 1.5 eV of the Fermi level it is lowest (0.42) at +1.30 eV.", "The remaining notes are on the crystal's structure and ground state.", "DFT often gives a metal weak moments that the real one lacks, so this one's may not be real."]}, "run_times": {"this_property": ["Our DFT code, r²SCAN single point with density of states (6 atoms, 10×10×10 k-mesh, 17×17×17 k-mesh for the density of states, spin-polarised): 50 s on 4 vCPUs (AMD EPYC)."]}}